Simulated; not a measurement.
{"formula": "Rb2Mg2BiSb", "space_group": "P4mm", "property": "refractive index and optical absorption", "method": {"name": "r²SCAN+rVV10 by independent particles, moved to HSE06's gap, without excitons, local fields, phonons or spin–orbit coupling", "program": "dft", "known_error": "In our tests on 54 crystals with direct gaps over 1.2 eV, it missed the refractive index measured below the gap by 3% on average, while Abbe numbers were about a quarter too high, and absorption near the edge was often only half the measured."}, "notes": ["If p, d or f levels of Bi and Sb form a band edge, spin–orbit coupling mixes them, which can shrink the spread between polarisations.", "The onsets share the error of HSE06's gap. In our tests on 56 compounds of Tl, Pb or Bi, HSE06 without spin–orbit coupling missed the measured gap by 0.5 eV on average, and was usually too wide.", "The remaining notes are on the crystal's structure and ground state.", "Without spin–orbit coupling, the gap in r²SCAN+rVV10 of a compound of Pb, Bi or Po can be far wider than the real one, as it is in PbTe and Bi₂Te₃.", "With spin–orbit coupling a gap in r²SCAN+rVV10 is usually too narrow, so it needn't be nearer the real one than the gap without."], "caution": "Some of these results are doubtful; see the notes after them.", "values": {"refractive_index_at_long_wavelengths": 2.8, "electronic_permittivity": 7.85, "refractive_index_at_589_nm": 3.39, "refractive_index_at_589_nm_by_polarisation": {"across c": 3.41, "along c": 3.35}, "birefringence_at_long_wavelengths": 0.113, "birefringence_at_589_nm": 0.058, "abbe_number": null, "onset_of_direct_absorption_at_1_per_μm_eV": 1.52, "onset_above_band_gap_eV": 0.13, "onset_of_direct_absorption_at_10_per_μm_eV": 2.47, "direct_absorption_at_589_nm_per_μm": 4.8, "efficiency_of_an_ideal_solar_cell_0.5_μm_thick_by_direct_absorption_percent": 27.5}, "structure": {"cell": {"a": 4.907, "c": 8.547}, "sites": [["Rb", "1a", 0, 0, 0], ["Rb", "1b", 0.5, 0.5, 0.2933], ["Mg", "2c", 0.5, 0, 0.6514], ["Bi", "1a", 0, 0, 0.4536], ["Sb", "1b", 0.5, 0.5, 0.8398]], "relaxed_in": "r²SCAN+rVV10", "starting_structure": "a calculated one from the Open Quantum Materials Database"}, "ground_state": {"method": "r²SCAN+rVV10", "program": "dft", "energy_above_hull_meV_per_atom": 1, "magnetic_order": "none"}, "notes_on_the_results": {"notes": ["Every transition is moved up by 0.12 eV, which makes the least direct gap 1.45 eV, as in HSE06. The band gap in HSE06 is 1.39 eV, and without phonons nothing is absorbed between the two.", "The transition across r²SCAN+rVV10's least direct gap, at Γ, is allowed: its Kane energy 2|p|²/m is 6.34 eV, as a mean over polarisations (9.5 across c and 0.00 along c). That is summed over the 2 transitions within about 0.03 eV of the lowest.", "Some polarisation reaches 1 per μm at 1.48 eV, and at 1.96 eV all of them do, a spread of 0.48 eV. By axis, it is first reached at 1.48 eV across c and 1.96 eV along c.", "Up to 8 eV, the mean ε₂, smoothed by 0.1 eV, has a peak of 18 at 3.5 eV.", "Light of 589 nm lies above the direct gap, so the index there is the real part of a complex one, which we haven't tested and which can change fast with the wavelength. The mean index rises by 0.6239 from 656 to 486 nm, for an Abbe number of 3.8, which doesn't count, since the crystal absorbs at or near those wavelengths.", "Sunlight (AM1.5G) offers 33.4 mA/cm² above the band gap of 1.39 eV, of which a film 500 nm thick on a mirror, with no reflection at its front, absorbs 27.6 by direct transitions. With only the radiative loss of a perfect absorber with that gap, a film's efficiency would be 27.5%.", "Spin–orbit coupling, which is left out, narrows the least direct gap by 0.45 eV, and may move the onsets by as much. The absorption at 589 nm could then be much stronger. A solar cell's efficiency could be far from this one."]}, "run_times": {"this_property": ["HSE06 single point with band energies (6 atoms, 64 k-points, bands at 1 k-point): 19 s on 16 vCPUs (Intel Xeon).", "r²SCAN+rVV10 single point with independent-particle optics (6 atoms, 96 k-points, 48-point k-mesh for the optics, 70 bands, k·p interpolation between the k-points): 36 s on 4 vCPUs (Intel Xeon).", "r²SCAN+rVV10 single point with independent-particle optics (6 atoms, 96 k-points, 1 k-point for the optics, 11 empty bands): 21 s on 4 vCPUs (Intel Xeon).", "Together these used 8.9 vCPU-minutes."]}}